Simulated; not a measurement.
{"formula": "Cs3B6H12S4Br", "space_group": "P6_3mc", "property": "band gap", "method": {"name": "HSE06, without phonons or spin–orbit coupling, but for the values that name the coupling", "program": "dft"}, "structure": {"cell": {"a": 10.479, "c": 8.735}, "sites": [["Cs", "6c", 0.159, 0.841, 0], ["B", "6c", 0.2349, 0.7651, 0.3727], ["B", "6c", 0.432, 0.568, 0.662], ["H", "6c", 0.4297, 0.5703, 0.8003], ["H", "6c", 0.4939, 0.5061, 0.6113], ["H", "12d", 0.1089, 0.4107, 0.329], ["S", "2b", "1/3", "2/3", 0.2904], ["S", "6c", 0.2311, 0.7689, 0.5925], ["Br", "2a", 0, 0, 0.2528]], "relaxed_in": "r²SCAN", "starting_structure": "a calculated one from the Materials Project"}, "values": {"band_gap_eV": 6.02, "gap_type": "indirect", "valence_top_at": "M", "conduction_bottom_at": "Γ", "least_direct_gap_eV": 6.08, "least_direct_gap_at": "Γ", "band_gap_with_spin_orbit_eV": 5.96}, "ground_state": {"method": "r²SCAN", "program": "dft", "energy_above_hull_meV_per_atom": 0, "band_gap_eV": 5.44, "magnetic_order": "none"}, "notes_on_the_results": {"notes": ["The gap with spin–orbit coupling is HSE06's, less the 0.06 eV that the coupling takes from the gap in r²SCAN on this structure."], "on_the_method": {"known_error": "In our tests on 19 crystals other than halides to which it gave over 6 eV, HSE06 missed the measured gap, mostly an edge of absorption, by 0.65 eV on average, and was usually too narrow."}}, "run_times": {"this_property": ["HSE06 single point with band energies (52 atoms, 12 k-points, bands at 6 k-points): 53 s on 32 vCPUs (AMD EPYC).", "r²SCAN+SOC single point with band energies (52 atoms, 3×3×3 k-mesh, with a search for the band edges over many further k-points): 1.7 min on 16 vCPUs (AMD EPYC).", "Together these used 56 vCPU-minutes.", "Of these, the runs added for a study of the band edges with spin–orbit coupling (methods run: r²SCAN+SOC) used 27 vCPU-minutes.", "A calculation may also rest on runs that weren't added for it."]}}